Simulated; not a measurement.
{"molecule": "SiMe(OEt)3", "what": "How triethoxy(methyl)silane ionises, takes up an electron and breaks into ions, in the gas", "formula": "C7H18O3Si", "ligands": {"Me": "methyl", "OEt": "ethoxo"}, "about": "Each species is calculated as one molecule in vacuum, in its lowest form found. Molecules are chosen to fill series, and some have never been made.", "series": ["The ions of Si(OEt)3X, in the gas", "The ions of SiMeX3, in the gas", "The ions of SiMe₄₋ₙ(OEt)ₙ, in the gas", "The ions of SiMe(OEt)ₙ, in the gas", "Ions by the loss of X from Si(OEt)3X, in the gas", "Ions by the loss of Me from SiMeX3, in the gas", "Ions by the loss of Me from SiMe₄₋ₙ(OEt)ₙ, in the gas", "Ions by the loss of Me from SiMe(OEt)ₙ, in the gas", "Ions by the loss of OEt from Si(OEt)3X, in the gas", "Ions by the loss of X from SiMeX3, in the gas", "Ions by the loss of OEt from SiMe₄₋ₙ(OEt)ₙ, in the gas", "Ions by the loss of OEt from SiMe(OEt)ₙ, in the gas"], "method": {"program": "PySCF 2.15.1, with density fitting. Our own code converges most of its orbitals, by direct minimisation, moves the atoms, and does some of its sums in a faster order.", "structures": "Relaxed in ωB97X-D3(BJ) and def2-TZVP (def2-SVP on C and H past 12 atoms), with core potentials beyond Kr, and with diffuse s and p functions for an anion. Differences of its forces gave the harmonic vibrations. Hirshfeld's charges and spins rest on spherical, spin-restricted Hartree–Fock atoms in their ground configurations, with fractional fillings.", "search": "A neutral's shapes, conformers and spins were searched with the learned potential OrbMol-v2, and then with DFT. Each ion was relaxed in its likely spins, first in def2-SVP, from the neutral's structure, from forms that the potential proposed and, with up to 8 atoms, from stretched and bent ones. It's the lowest form that any start reached, even if its bonds changed. Other isomers weren't searched for, and may lie lower.", "energies": "Differences of single points on those structures, with all electrons and scalar relativity (X2C), in x2c-TZVPPall with diffuse s, p and d functions (on H, x2c-TZVPall with a diffuse s). Each electronic state is the lowest found in ωB97X-D3(BJ), and the other methods start from it. Open shells are unrestricted, and so is a singlet where that was found to lower it. The main method is ωB97M-V, whose VV10 term is added after convergence, and B2GP-PLYP is a double hybrid. Each species has the spin that is lowest in ωB97M-V, unless all three other functionals put another lower. PBE0, and r²SCAN more so, tend to spread a hole or an extra electron too widely, which makes such ions too stable. An anion counts only if it holds its electron, in ωB97M-V and at its own structure, since the energy of one that doesn't depends on the basis.", "shared_terms": "Every method's value includes the same spin–orbit shift, from two-component X2C with Boettger's screening, in a split-valence basis, with 30% exact and 70% non-collinear Slater exchange, whose spin part is scaled where a transition metal's spin would otherwise change. In tests that scaling itself lowered a state by up to 0.14 eV (2% of an ionisation energy), and which states had it isn't recorded. The shift can also miss much of a degenerate level's lowering, which matters most in small radicals of heavy metals. Adiabatic values and thresholds are for 0 K, with the same unscaled zero-point energies. Vertical ones have none. An affinity is positive where the anion lies below the neutral.", "neutrals_whose_search_was_refined_in_PBE0-D3(BJ)_in_dft": ["Si(OEt)3", "CH3", "SiMe(OEt)2", "OEt"]}, "checks_against_measurements": ["On 58 measured vertical ionisation energies of main-group molecules (all closed-shell, and mostly halides, hydrides and organics), ωB97M-V is off by a mean of 0.14 eV (1.3%), which passes the limit of 3% that was set beforehand, as do its trends. It had no case like this one, so this counts as unchecked.", "On 34 measured adiabatic ionisation energies of main-group molecules (mostly small hydrides, halides and alkyls, and none of Ga, In, Sn or Zn), ωB97M-V is off by a mean of 0.16 eV (1.6%), which passes the limit of 3% that was set beforehand, as do its trends. It had no case like this one, so this counts as unchecked.", "On 16 measured thresholds of dissociative ionisation (of halomethanes, three hydrides and three carbonyls), ωB97M-V is off by a mean of 0.25 eV (2.1%), which passes the limit of 3% that was set beforehand, as do its trends. It had no case like this one, so this counts as unchecked.", "Vertical affinities and the other thresholds have no check of their own."], "check_of_the_search": "120 of these molecules, of up to 25 atoms, were drawn at random and calculated again from other starts, with twice the search. Of 63 main-group ones, 59 kept their ionisation energies and adiabatic affinity within 0.05 eV (about 0.5% of an ionisation energy), and in 1 a value changed by over 0.2 eV or only one search found the ion. Of 57 with a transition metal, 54 kept their ionisation energies and adiabatic affinity within 0.05 eV (about 0.5% of an ionisation energy), and in none a value changed by over 0.2 eV or only one search found the ion.", "check_in_a_second_code": "Psi4 1.11 repeated ωB97M-V's single points for 56 small molecules drawn at random, from its own first guess and with no search for the electronic state. Of 99 adiabatic ionisation energies and affinities, 88 agree within 0.02 eV (about 0.2% of an ionisation energy, or 1% of an affinity), and 9 differ by over 0.1 eV. In 8 of those Psi4's total energies are the higher, as they would be if it stopped in a higher state. The median difference is 0.3 meV. ", "doubts": ["Some of these results are doubtful; see the notes after them."], "ionisation": {"vertical_ionisation_energy": {"eV": {"ωB97M-V": 9.94, "PBE0-D3(BJ)": 9.42, "r²SCAN-D4": 9.0, "B2GP-PLYP-D3(BJ)": 9.85}, "agreement": "They agree on its sign, and span 0.94 eV (9% of ωB97M-V's).", "of_which_eV": {"spin–orbit": 0.0}}, "adiabatic_ionisation_energy": {"eV": {"ωB97M-V": 9.25, "PBE0-D3(BJ)": 8.99, "r²SCAN-D4": 8.76, "B2GP-PLYP-D3(BJ)": 9.36}, "agreement": "They agree on its sign, and span 0.60 eV (6% of ωB97M-V's).", "of_which_eV": {"zero-point": -0.11, "spin–orbit": 0.0}}, "the_ion's_relaxation_from_the_neutral's_structure_in_ωB97M-V_eV": -0.57, "the_orbital_that_is_emptied_in_ωB97M-V": {"percent_on": {"O 2p": 69, "C 2p": 20, "H 1s": 8}, "rms_radius_Å": 2.2, "without_that_electron_it_is_a": "doublet"}}, "attachment": {"notes": ["At the neutral's structure, SiMe(OEt)3⁻ isn't bound in these calculations, so no vertical affinity is given.", "No form of SiMe(OEt)3⁻ was found that holds its electron and lies less than 1 eV above SiMe(OEt)3, in ωB97X-D3(BJ) and without zero-point energy."]}, "breaking": {"a_threshold_is": "The least energy that an electron has to bring, for two parts at rest in their lowest forms. An ion can appear later than that, since no barrier or rate of breaking is calculated, and attachment happens only at the molecule's resonances, which aren't calculated either. A negative threshold means that the step gives out energy. To break a bond into neutrals or an ion pair, an electron usually has to excite the molecule first, which can take several eV more than the energy given. Only the breaks that are listed were calculated, and another, such as one within a ligand or the loss of H2 or HX, may need less.", "breaks": [{"parts": [{"species": "Si(OEt)3", "name": "triethoxosilicon", "spins": {"Si(OEt)3": "doublet", "Si(OEt)3⁺": "singlet", "Si(OEt)3⁻": "singlet"}, "in_ωB97M-V_eV": {"adiabatic ionisation energy": 5.68, "adiabatic electron affinity": 1.59}}, {"species": "CH3", "name": "methyl radical", "spins": {"CH3": "doublet", "CH3⁺": "singlet", "CH3⁻": "singlet"}, "in_ωB97M-V_eV": {"adiabatic ionisation energy": 9.74, "adiabatic electron affinity": 0.05}}], "thresholds": [{"bond dissociation energy at 0 K": "SiMe(OEt)3 → Si(OEt)3 + CH3", "eV": {"ωB97M-V": 4.24, "PBE0-D3(BJ)": 3.99, "r²SCAN-D4": 3.79, "B2GP-PLYP-D3(BJ)": 4.05}, "agreement": "They agree on its sign, and span 0.45 eV (11% of ωB97M-V's).", "of_which_eV": {"zero-point": -0.23, "spin–orbit": 0.0}}, {"dissociative ionisation": "e⁻ + SiMe(OEt)3 → Si(OEt)3⁺ + CH3 + 2 e⁻", "eV": {"ωB97M-V": 9.92, "PBE0-D3(BJ)": 9.87, "r²SCAN-D4": 9.71, "B2GP-PLYP-D3(BJ)": 9.76}, "agreement": "They agree on its sign, and span 0.21 eV (2% of ωB97M-V's).", "of_which_eV": {"zero-point": -0.19, "spin–orbit": 0.0}, "dissociation_energy_of_SiMe(OEt)3⁺_into_these_in_ωB97M-V_eV": 0.67}, {"dissociative ionisation": "e⁻ + SiMe(OEt)3 → Si(OEt)3 + CH3⁺ + 2 e⁻", "eV": {"ωB97M-V": 13.98, "PBE0-D3(BJ)": 13.98, "r²SCAN-D4": 13.94, "B2GP-PLYP-D3(BJ)": 13.82}, "agreement": "They agree on its sign, and span 0.16 eV (1% of ωB97M-V's).", "of_which_eV": {"zero-point": -0.19, "spin–orbit": 0.0}, "dissociation_energy_of_SiMe(OEt)3⁺_into_these_in_ωB97M-V_eV": 4.72}, {"dissociative attachment": "e⁻ + SiMe(OEt)3 → Si(OEt)3⁻ + CH3", "eV": {"ωB97M-V": 2.65, "PBE0-D3(BJ)": 2.65, "r²SCAN-D4": 2.52, "B2GP-PLYP-D3(BJ)": 2.7}, "agreement": "They agree on its sign, and span 0.18 eV (7% of ωB97M-V's).", "of_which_eV": {"zero-point": -0.3, "spin–orbit": 0.0}}, {"dissociative attachment": "e⁻ + SiMe(OEt)3 → Si(OEt)3 + CH3⁻", "eV": {"ωB97M-V": 4.19, "PBE0-D3(BJ)": 4.06, "r²SCAN-D4": 3.92, "B2GP-PLYP-D3(BJ)": 4.09}, "agreement": "They agree on its sign, and span 0.27 eV (6% of ωB97M-V's).", "of_which_eV": {"zero-point": -0.26, "spin–orbit": 0.0}}, {"ion pair": "e⁻ + SiMe(OEt)3 → Si(OEt)3⁺ + CH3⁻ + e⁻", "eV": {"ωB97M-V": 9.87, "PBE0-D3(BJ)": 9.94, "r²SCAN-D4": 9.84, "B2GP-PLYP-D3(BJ)": 9.81}, "agreement": "They agree on its sign, and span 0.13 eV (1% of ωB97M-V's).", "of_which_eV": {"zero-point": -0.22, "spin–orbit": 0.0}}]}, {"parts": [{"species": "SiMe(OEt)2", "name": "diethoxo(methyl)silicon", "spins": {"SiMe(OEt)2": "doublet", "SiMe(OEt)2⁺": "singlet", "SiMe(OEt)2⁻": "singlet"}, "in_ωB97M-V_eV": {"adiabatic ionisation energy": 5.62, "adiabatic electron affinity": 1.27}}, {"species": "OEt", "name": "ethoxyl radical", "spins": {"OEt": "doublet", "OEt⁺": "singlet", "OEt⁻": "singlet"}, "in_ωB97M-V_eV": {"adiabatic ionisation energy, to OEt⁺ (rearranged)": 6.28, "adiabatic electron affinity": 1.55}, "notes": ["OEt⁺ has 1 stretched or broken C–H bond (1.89 Å) and 1 new O–H contact at a bonding distance (0.98 Å).", "In the search's def2-SVP, the lowest form with the neutral's bonds is a triplet 3.9 eV higher, which may not be a minimum."]}], "thresholds": [{"bond dissociation energy at 0 K": "SiMe(OEt)3 → SiMe(OEt)2 + OEt", "eV": {"ωB97M-V": 5.27, "PBE0-D3(BJ)": 4.91, "r²SCAN-D4": 4.87, "B2GP-PLYP-D3(BJ)": 5.22}, "agreement": "They agree on its sign, and span 0.40 eV (8% of ωB97M-V's).", "of_which_eV": {"zero-point": -0.24, "spin–orbit": 0.0}}, {"dissociative ionisation": "e⁻ + SiMe(OEt)3 → SiMe(OEt)2⁺ + OEt + 2 e⁻", "eV": {"ωB97M-V": 10.88, "PBE0-D3(BJ)": 10.72, "r²SCAN-D4": 10.73, "B2GP-PLYP-D3(BJ)": 10.9}, "agreement": "They agree on its sign, and span 0.18 eV (2% of ωB97M-V's).", "of_which_eV": {"zero-point": -0.2, "spin–orbit": 0.0}, "dissociation_energy_of_SiMe(OEt)3⁺_into_these_in_ωB97M-V_eV": 1.63}, {"dissociative ionisation": "e⁻ + SiMe(OEt)3 → SiMe(OEt)2 + OEt⁺ (rearranged) + 2 e⁻", "eV": {"ωB97M-V": 11.54, "PBE0-D3(BJ)": 11.31, "r²SCAN-D4": 11.31, "B2GP-PLYP-D3(BJ)": 11.51}, "agreement": "They agree on its sign, and span 0.23 eV (2% of ωB97M-V's).", "of_which_eV": {"zero-point": -0.12, "spin–orbit": 0.0}, "dissociation_energy_of_SiMe(OEt)3⁺_into_these_in_ωB97M-V_eV": 2.29}, {"dissociative attachment": "e⁻ + SiMe(OEt)3 → SiMe(OEt)2⁻ + OEt", "eV": {"ωB97M-V": 3.99, "PBE0-D3(BJ)": 3.88, "r²SCAN-D4": 3.89, "B2GP-PLYP-D3(BJ)": 4.16}, "agreement": "They agree on its sign, and span 0.28 eV (7% of ωB97M-V's).", "of_which_eV": {"zero-point": -0.3, "spin–orbit": 0.0}}, {"dissociative attachment": "e⁻ + SiMe(OEt)3 → SiMe(OEt)2 + OEt⁻", "eV": {"ωB97M-V": 3.72, "PBE0-D3(BJ)": 3.45, "r²SCAN-D4": 3.37, "B2GP-PLYP-D3(BJ)": 3.61}, "agreement": "They agree on its sign, and span 0.35 eV (9% of ωB97M-V's).", "of_which_eV": {"zero-point": -0.23, "spin–orbit": 0.0}}, {"ion pair": "e⁻ + SiMe(OEt)3 → SiMe(OEt)2⁺ + OEt⁻ + e⁻", "eV": {"ωB97M-V": 9.34, "PBE0-D3(BJ)": 9.27, "r²SCAN-D4": 9.23, "B2GP-PLYP-D3(BJ)": 9.29}, "agreement": "They agree on its sign, and span 0.11 eV (1% of ωB97M-V's).", "of_which_eV": {"zero-point": -0.19, "spin–orbit": 0.0}}]}], "notes": ["In ωB97M-V the lowest dissociative ionisation here is e⁻ + SiMe(OEt)3 → Si(OEt)3⁺ + CH3 + 2 e⁻, at 9.92 eV. It's the lowest in the other methods too.", "In ωB97M-V the lowest dissociative attachment here is e⁻ + SiMe(OEt)3 → Si(OEt)3⁻ + CH3, at 2.65 eV. It's the lowest in the other methods too."]}, "structures": [{"species": "SiMe(OEt)3", "spin": "singlet", "starts_relaxed": {"by the learned potential": 56, "by DFT": 3}, "in_ωB97X-D3(BJ)": {"parts": [{"part": "Si", "count": 1, "Hirshfeld_charge_e": 0.51}, {"part": "Me", "count": 1, "distances_Å": {"Si–C": 1.85}, "Hirshfeld_charge_e": -0.07}, {"part": "OEt", "count": 2, "distances_Å": {"Si–O": 1.635}, "Hirshfeld_charge_e": -0.15}, {"part": "OEt", "count": 1, "distances_Å": {"Si–O": 1.646}, "Hirshfeld_charge_e": -0.14}], "angles_degrees": {"C–Si–O": [106, 112], "O–Si–O": [105, 110, 112]}, "zero_point_energy_eV": 6.887, "atoms_Å": "Si 0.000 0.000 0.000; C -1.514 1.058 0.094; H -1.765 1.320 1.133; H -2.373 0.518 -0.332; H -1.376 1.989 -0.478; C 2.626 -1.003 -2.090; C 1.425 -0.104 -2.332; O 0.317 -0.490 -1.527; H 3.450 -0.739 -2.773; H 2.360 -2.058 -2.259; H 2.987 -0.892 -1.056; H 1.096 -0.176 -3.382; H 1.692 0.948 -2.135; C 0.073 -3.543 0.081; C 0.573 -2.428 0.983; O -0.303 -1.305 0.944; H 0.039 -3.203 -0.965; H 0.738 -4.420 0.146; H -0.941 -3.852 0.379; H 1.597 -2.129 0.693; H 0.623 -2.770 2.031; C 2.060 0.469 2.787; C 1.495 1.426 1.749; O 1.355 0.803 0.479; H 2.227 0.993 3.742; H 3.022 0.058 2.444; H 1.368 -0.367 2.966; H 2.170 2.288 1.614; H 0.523 1.829 2.090"}}, {"species": "SiMe(OEt)3⁺", "spin": "doublet", "⟨S²⟩_in_ωB97M-V": 0.75, "starts_relaxed": {"by the learned potential": 40, "by DFT": 3}, "in_ωB97X-D3(BJ)": {"parts": [{"part": "Si", "count": 1, "Hirshfeld_charge_e": 0.57, "Hirshfeld_spin": 0.01}, {"part": "Me", "count": 1, "distances_Å": {"Si–C": 1.821}, "Hirshfeld_charge_e": 0.04, "Hirshfeld_spin": 0.0}, {"part": "OEt", "count": 1, "distances_Å": {"Si–O": 1.794}, "Hirshfeld_charge_e": 0.43, "Hirshfeld_spin": 0.89}, {"part": "OEt", "count": 1, "distances_Å": {"Si–O": 1.606}, "Hirshfeld_charge_e": -0.01, "Hirshfeld_spin": 0.09}, {"part": "OEt", "count": 1, "distances_Å": {"Si–O": 1.607}, "Hirshfeld_charge_e": -0.02, "Hirshfeld_spin": 0.0}], "angles_degrees": {"C–Si–O": [106, 114, 119], "O–Si–O": [97, 100, 117]}, "zero_point_energy_eV": 6.774, "atoms_Å": "Si 0.000 0.000 0.000; C -1.570 0.910 0.150; H -1.767 1.145 1.208; H -2.406 0.298 -0.222; H -1.540 1.856 -0.413; C 1.406 -1.184 -3.685; C 1.444 -0.431 -2.379; O 0.220 -0.342 -1.747; H 2.390 -1.120 -4.172; H 0.647 -0.766 -4.361; H 1.174 -2.245 -3.505; H 1.726 0.653 -2.510; H 2.221 -0.747 -1.649; C 0.863 -3.651 -0.179; C 0.974 -2.459 0.749; O -0.093 -1.526 0.493; H 0.978 -3.351 -1.233; H 1.650 -4.383 0.057; H -0.114 -4.142 -0.064; H 1.946 -1.945 0.650; H 0.870 -2.767 1.801; C 1.530 0.882 2.739; C 1.661 1.629 1.426; O 1.381 0.767 0.297; H 1.777 1.550 3.578; H 2.215 0.022 2.773; H 0.500 0.519 2.898; H 2.685 2.000 1.275; H 0.978 2.493 1.382"}}], "notes_on_the_results": {"doubts": ["OEt keeps 1 imaginary mode, of up to 64i cm⁻¹, which pushing the atoms that way didn't remove."]}, "run_times": ["search over shapes, conformers and spins, with the learned potential OrbMol-v2 (29 atoms): 107 s on 4 vCPUs (Intel Xeon).", "ωB97X-D3(BJ) relaxations of a neutral species, with its vibrations, and its single points in four functionals and with spin–orbit coupling, and its ions at that structure, its Hartree–Fock orbitals and its dipole in small fields, in PySCF (29 atoms): 2,822 s on 16 vCPUs (AMD EPYC).", "search over the ions' shapes, conformers and spins, with the learned potential OrbMol-v2, 5 runs (4 to 29 atoms): 24 to 269 s each on 4 vCPUs (AMD EPYC, Intel Xeon).", "ωB97X-D3(BJ) relaxations of a cation, with its vibrations, and its single points in four functionals and with spin–orbit coupling, in PySCF (29 atoms): 1,987 s on 16 vCPUs (AMD EPYC).", "ωB97X-D3(BJ) relaxations of an anion, in PySCF (29 atoms): 942 s on 16 vCPUs (AMD EPYC).", "ωB97X-D3(BJ) relaxations of a neutral species, with its vibrations, and its single points in four functionals and with spin–orbit coupling, and its ions at that structure, its Hartree–Fock orbitals and its dipole in small fields, in PySCF, 2 runs (21 to 25 atoms): 1,088 to 2,395 s each on 8 vCPUs (AMD EPYC).", "ωB97X-D3(BJ) relaxations of a cation, with its vibrations, and its single points in four functionals and with spin–orbit coupling, in PySCF, 2 runs (21 to 25 atoms): 602 to 1,357 s each on 8 vCPUs (AMD EPYC).", "ωB97X-D3(BJ) relaxations of an anion, with its vibrations, and its single points in four functionals and with spin–orbit coupling, in PySCF, 2 runs (21 to 25 atoms): 1,222 to 1,851 s each on 8 vCPUs (AMD EPYC, Intel Xeon).", "ωB97X-D3(BJ) relaxations of a neutral species, with its vibrations, and its single points in four functionals and with spin–orbit coupling, and its ions at that structure, its Hartree–Fock orbitals and its dipole in small fields, in PySCF, 2 runs (4 to 8 atoms): 35 to 363 s each on 4 vCPUs (AMD EPYC).", "ωB97X-D3(BJ) relaxations of a cation, with its vibrations, and its single points in four functionals and with spin–orbit coupling, in PySCF, 2 runs (4 to 8 atoms): 17 to 271 s each on 4 vCPUs (AMD EPYC).", "ωB97X-D3(BJ) relaxations of an anion, with its vibrations, and its single points in four functionals and with spin–orbit coupling, in PySCF, 2 runs (4 to 8 atoms): 29 to 289 s each on 4 vCPUs (AMD EPYC)."]}